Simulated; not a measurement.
{"formula": "K2Cu3Ge5O14", "space_group": "P-1", "property": "Bader charges", "method": {"name": "r²SCAN+U (U = 3 eV on Cu), with Bader's analysis of the density", "program": "our DFT code", "known_error": "In our tests on over 100 crystals, our DFT code's and VASP's mean charges of an element differed by 0.01 e in the median, and by about 0.3 e at most, in perchlorates, where our DFT code's match a calculation with all the electrons."}, "notes": ["Sites are numbered by element in the order of the structure's list, and are given only where an element's atoms differ by 0.05 e or more.", "A Bader charge is not an oxidation state: in a salt it's usually smaller, and in an alloy it also counts how the atoms share the space.", "Our own script averages the atoms' charges, and gives any maximum of the density on a bond between two like atoms of a non-metal or metalloid to those atoms.", "The remaining notes are on the crystal's structure and ground state.", "In our tests on ten oxides and oxychlorides of divalent Cu, the gap in r²SCAN with a U missed measured ones by 0.4 eV on average, and was from 1.0 too narrow to 0.4 too wide.", "r²SCAN+U can choose the wrong magnetic order, or give one to a crystal that really has none."], "values": {"mean_charges_e": {"K": 0.89, "Cu": 1.24, "Ge": 2.48, "O": -1.28}, "charges_of_unlike_sites_e": {"Ge1": 2.54, "Ge2": 2.47, "Ge3": 2.47, "O1": -1.25, "O2": -1.31, "O3": -1.3, "O4": -1.34, "O5": -1.22, "O6": -1.24, "O7": -1.3}, "mean_basin_volumes_Å3": {"K": 20.7, "Cu": 10.3, "Ge": 7.6, "O": 15.1}}, "structure": {"cell": {"a": 6.212, "b": 7.169, "c": 7.846, "alpha": 81.6, "beta": 71.51, "gamma": 80.2}, "sites": [["K", "2i", 0.2727, 0.514, 0.8413], ["Cu", "1a", 0, 0, 0], ["Cu", "2i", 0.3438, 0.0277, 0.6723], ["Ge", "1d", 0.5, 0, 0], ["Ge", "2i", 0.1734, 0.7301, 0.3036], ["Ge", "2i", 0.2101, 0.2622, 0.3145], ["O", "2i", 0.0556, 0.1843, 0.7809], ["O", "2i", 0.08, 0.7223, 0.544], ["O", "2i", 0.2292, 0.1729, 0.1152], ["O", "2i", 0.2665, 0.498, 0.2348], ["O", "2i", 0.3165, 0.8929, 0.9072], ["O", "2i", 0.3985, 0.1621, 0.4356], ["O", "2i", 0.4287, 0.828, 0.2187]], "relaxed_in": "r²SCAN+U (U = 3 eV on Cu)", "starting_structure": "a calculated one from the Materials Project"}, "ground_state": {"method": "r²SCAN+U", "program": "our DFT code", "energy_above_hull_meV_per_atom": 16, "magnetic_order": "antiferromagnetic"}, "run_times": {"this_property": ["Our DFT code, r²SCAN+U single point with Bader charges (48 atoms, 72 k-points, spin-polarised): 2.3 min on 16 vCPUs (AMD EPYC)."]}}